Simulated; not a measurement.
{"formula": "RbMn(NO2)3", "space_group": "R3", "property": "electric field gradients and quadrupole couplings", "method": {"name": "r²SCAN+U (U = 1.7 eV on Mn)", "program": "dft", "known_error": "In our tests on 74 crystals, none a known magnet or with a U, 83 quadrupole couplings lay typically 10% from the measured ones, but small ones can be far off, and in four salts with nearly degenerate d orbitals Fe's Mössbauer splittings were mostly 1.6 to 3 times too large."}, "notes": ["The gradients are for atoms at rest. Vzz is the tensor's principal value of largest size. A coupling is the size of eQVzz/h, for the isotope's tabulated quadrupole moment Q (Stone, IAEA, INDC(NDS)-0833, 2021). A site's number counts its element's sites in the structure's order.", "The gradients are those of the magnetic state, whose order, uneven filling of the orbitals or slight distortion can give a site a gradient or an asymmetry that the structure's symmetry forbids. Where it makes a site's atoms differ, the largest is given. An NQR line leaves out the hyperfine field of that order, which would split it.", "The remaining notes are on the crystal's structure and ground state.", "In our tests on oxides of divalent Mn or Ni, the gap in r²SCAN with a U was mostly too narrow, by up to 1.8 eV.", "r²SCAN+U can choose the wrong magnetic order, or give one to a crystal that really has none."], "structure": {"cell": {"a": 7.45, "c": 8.95}, "sites": [["Rb", "3a", 0, 0, 0], ["Mn", "3a", 0, 0, 0.4613], ["N", "9b", 0.1782, 0.3908, 0.3035], ["O", "9b", 0.1037, 0.4413, 0.9528], ["O", "9b", 0.1039, 0.7186, 0.4102]], "relaxed_in": "r²SCAN+U (U = 1.7 eV on Mn)", "starting_structure": "a calculated one from the Open Quantum Materials Database"}, "values": {"sites": {"Rb": {"Vzz_1e21_V_per_m2": -0.42, "asymmetry": 0.0, "isotope": "87Rb", "quadrupole_coupling_size_MHz": 1.37, "highest_NQR_line_MHz": 0.685}, "Mn": {"Vzz_1e21_V_per_m2": -1.95, "asymmetry": 0.0, "Vzz_axis": "along c", "isotope": "55Mn", "quadrupole_coupling_size_MHz": 15.6, "highest_NQR_line_MHz": 4.68}, "N": {"Vzz_1e21_V_per_m2": -10.9, "asymmetry": 0.31, "isotope": "14N", "quadrupole_coupling_size_MHz": 5.38, "highest_NQR_line_MHz": 4.45}, "O1": {"Vzz_1e21_V_per_m2": -17.7, "asymmetry": 0.76, "isotope": "17O", "quadrupole_coupling_size_MHz": 11.0, "highest_NQR_line_MHz": 3.02}, "O2": {"Vzz_1e21_V_per_m2": -19.5, "asymmetry": 0.54, "isotope": "17O", "quadrupole_coupling_size_MHz": 12.0, "highest_NQR_line_MHz": 3.44}}}, "ground_state": {"method": "r²SCAN+U", "program": "dft", "energy_above_hull_meV_per_atom": 190, "magnetic_order": "antiferromagnetic"}, "notes_on_the_results": {"notes": ["By Löwdin's projections, Mn's d orbitals hold 5.19 electrons, and dxy + dx²−y² − (dxz + dyz)/2 − dz² is −0.01, with z along the axis of Vzz. These counts move charge from anions to cations, so they compare only between sites with like neighbours, and to about 0.03 electron. A positive imbalance makes Vzz more positive, but uneven p orbitals, which aren't counted, often outweigh it."]}, "run_times": {"this_property": ["r²SCAN+U single point with electric field gradients (22 atoms, 5×5×5 k-mesh, spin-polarised): 24 s on 16 vCPUs (Intel Xeon).", "r²SCAN+U single point (22 atoms, 5×5×5 k-mesh, spin-polarised): 21 s on 16 vCPUs (Intel Xeon).", "Together these used 12 vCPU-minutes."]}}